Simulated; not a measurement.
{"formula": "NbMoN", "space_group": "P4/nmm", "property": "band gap", "method": {"name": "HSE06, without phonons or spin–orbit coupling", "program": "dft", "known_error": "In our tests HSE06 closed several narrow gaps, of up to 0.3 eV, and an optical one of 0.75 eV. A zero can also be false where the real crystal has a lower symmetry."}, "notes": ["The calculation keeps the crystal's symmetry, so it could miss a gap that needs orbitals or charges to order, or atoms to pair."], "values": {"band_gap_eV": 0.0}, "structure": {"origin_choice": 2, "cell": {"a": 3.091, "c": 7.795}, "sites": [["Nb", "2c", 0.25, 0.25, 0.1643], ["Mo", "2c", 0.25, 0.25, 0.5962], ["N", "2c", 0.25, 0.25, 0.8722]], "relaxed_in": "r²SCAN", "starting_structure": "a calculated one from the Alexandria database"}, "ground_state": {"method": "r²SCAN", "program": "dft", "energy_above_hull_meV_per_atom": 0, "band_gap_eV": 0.0, "magnetic_order": "none"}, "run_times": {"this_property": ["HSE06 single point with band energies (6 atoms, 216 k-points, bands at 7 k-points): 13 s on 16 vCPUs (AMD EPYC).", "HSE06 single point (6 atoms, 216 k-points): 12 s on 16 vCPUs (AMD EPYC).", "Together these used 6.7 vCPU-minutes."]}}